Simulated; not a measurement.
{"formula": "Na2LaNpS4", "space_group": "P2/m", "property": "magnetic ground state among collinear orders", "method": {"name": "r²SCAN", "program": "dft", "known_error": "On compounds of Ce, Yb and the actinides in our tests, it told rightly whether a magnet has a net moment or is an antiferromagnet in 29 of 41, and gave moments to 30 of 43 that have no magnetic order."}, "notes": ["The moments are spins alone, and a site's is that within a sphere whose radius is about 0.4 of its atom's shortest bond.", "A partly filled 5f shell has several states in r²SCAN, and a calculation can end in one that is up to 0.1 eV per atom above the lowest, with another gap and another ranking of the magnetic orders.", "The moments on neptunium are the spins alone, without the orbital moment, which opposes the spin and is usually as large or larger. The real moments on neptunium, and their order, may be quite different, or they may vanish.", "r²SCAN puts the filled 5f levels of neptunium too high and the empty ones too low, so the real gap may be much wider than r²SCAN's."], "caution": "Some of these results are doubtful; see the notes after them.", "values": {"magnetic_order": "antiferromagnetic", "kind_of_order_is_decided_in_this_method": true, "net_moment_μB_per_formula_unit": 0.0, "site_moments_μB": {"Np": [3.64, -3.64]}, "list_of_orders": [{"order": "the ground state's order (spins opposed in none of the Np–Np pairs at 4.16 Å, none at 7.03 Å and all at 7.22 Å)", "energy_meV_per_magnetic_atom": -1.4}, {"order": "spins opposed in none of the Np–Np pairs at 4.16 Å, all at 7.03 Å and all at 7.22 Å", "energy_meV_per_magnetic_atom": -1.4}, {"order": "parallel spins", "energy_meV_per_magnetic_atom": 0}, {"order": "spins opposed in none of the Np–Np pairs at 4.16 Å, all at 7.03 Å and none at 7.22 Å", "energy_meV_per_magnetic_atom": 0.1}, {"order": "spins opposed in all of the Np–Np pairs at 4.16 Å, none at 7.03 Å and none at 7.22 Å", "energy_meV_per_magnetic_atom": 1.6}]}, "structure": {"cell": {"a": 7.034, "b": 4.165, "c": 7.218, "beta": 109.99}, "sites": [["Na", "1a", 0, 0, 0], ["Na", "1f", 0, 0.5, 0.5], ["La", "1e", 0.5, 0.5, 0], ["Np", "1g", 0.5, 0, 0.5], ["S", "2m", 0.2641, 0, 0.7489], ["S", "2n", 0.2671, 0.5, 0.2611]], "relaxed_in": "r²SCAN", "starting_structure": "a calculated one from the Alexandria database"}, "ground_state": {"method": "r²SCAN", "program": "dft", "energy_above_hull_meV_per_atom": null}, "notes_on_the_results": {"notes": ["By their coarse meshes of k-points, the list's energies can be several meV off.", "Spins are parallel out to 7.03 Å, and opposed in all of the Np–Np pairs at 7.22 Å and in 1/3 at 8.17 Å. The spins form alternating (001) layers, 6.8 Å apart.", "This is the lowest state found from eight collinear starts. The list's distances and energies, per Np, are from rougher runs with fewer k-points, on the structure relaxed from parallel spins. With the full k-points, and relaxed only where that promised a gain, this state lies 1.4 meV per Np below parallel spins. Relaxing this order promised next to no gain, so its structure is the one to which the parallel start relaxed. The list leaves out further states.", "The gap can differ in other magnetic orders that lie close in energy.", "The f electrons can settle in several states here, and a plain start needn't reach the lowest. So after a first relaxation and search of the magnetic orders, the DFT code searched for it, on coarse settings and with no symmetry imposed. The r²SCAN structure and order were then found again, starting from that search's orbitals. A lower state may still exist, as in a larger cell. The starts and orders that this record tells of are the second search's. Each search of the orbitals was also tried with a negligible U, of 10⁻⁶ eV, which can change where it ends. The crystal isn't compared with competing phases, since their orbitals weren't searched in that way. The ground state wasn't run with spin–orbit coupling."]}}